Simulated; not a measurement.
{"formula": "NiRhCuZn", "space_group": "F-43m", "property": "magnetocrystalline anisotropy and orbital moments", "method": {"name": "r²SCAN with spin–orbit coupling, by second variation with a local stand-in for r²SCAN's exchange–correlation kernel in the spins' response", "program": "dft", "known_error": "We haven't tested its orbital moments against measurements."}, "notes": ["Orbital moments are means over a site's atoms, within atomic spheres, in second variation, and positive where parallel to the atom's spin.", "The finest k-mesh has 729 points, with 40 empty bands and a smearing of 0.1 eV.", "The remaining notes are on the crystal's structure and ground state.", "r²SCAN can give a metal moments that are too large, or that the real one lacks, and can choose the wrong order."], "values": {"anisotropy_constant_MJ_per_m3": null, "spin_magnetisation_T": 0.14, "orbital_moments_μB": {"spins along a": {"Ni": 0.029, "Rh": 0.017}}}, "structure": {"cell": {"a": 5.808}, "sites": [["Ni", "4a", 0, 0, 0], ["Rh", "4b", 0.5, 0.5, 0.5], ["Cu", "4c", 0.25, 0.25, 0.25], ["Zn", "4d", 0.75, 0.75, 0.75]], "relaxed_in": "r²SCAN", "starting_structure": "a calculated one from the Alexandria database"}, "ground_state": {"method": "r²SCAN", "program": "dft", "energy_above_hull_meV_per_atom": 102, "magnetic_order": "ferromagnetic"}, "notes_on_the_results": {"notes": ["Spin–orbit coupling is added to the collinear state by second variation. In r²SCAN the spin moments within atomic spheres are Ni 0.46, Rh 0.22 μB.", "The crystal and its order are cubic, so to second order in the coupling no direction is favoured. The fourth-order constant that is left isn't calculated. In a metal it is usually some hundredths of a MJ/m³, but can be much more where an atom has a large orbital moment."]}, "run_times": {"this_property": ["r²SCAN single point with force-theorem magnetic anisotropy (4 atoms, 9×9×9 k-mesh, spin-polarised): 20 s on 4 vCPUs (AMD EPYC)."]}}